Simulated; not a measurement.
{"formula": "Mg6CuAu5", "space_group": "Cmmm", "property": "orbital make-up of the electronic states", "method": {"name": "r²SCAN, with Löwdin's projections of the states", "program": "our DFT code", "known_error": "In our tests on 61 crystals, our DFT code and VASP agreed within 0.05 eV on a centre and 1 point on a share nine times in ten, but another choice of orbitals often changes a share by 10 to 60% of itself, and typically moves a centre by 0.1 eV, or by 0.3 for an early metal's d and 0.7 for a metal's p."}, "notes": ["Our DFT code projects the states on free atoms' orbitals, made orthogonal by Löwdin's method, and our own script averages over energy, so counts and shares are approximate.", "A shell's centre is the mean energy of the middle 80% of its filled states, over all its element's atoms, and its marks are the means around their 10% and 90% points. Its count includes its share of the bonds, so a formally empty shell has one too.", "Energies are from the Fermi level, and states are counted down to −12 eV. A shell may have gaps between its marks, so its centre is a mean and needn't be a level. Weight in a distant band can pull a mark far out, and the centre too.", "Densities of states are of both spins, and are converged to about 5%, except beside narrow peaks and in dips. Those at the Fermi level are averaged over about 0.1 eV, so beside a steep edge they take in its tail.", "These states are calculated without spin–orbit coupling, which would split Au 5d."], "caution": "Some of these results are doubtful; see the notes after them.", "values": {"filled_shells": {"Cu 3d": {"electrons_per_atom": 9.9, "centre_eV": -2.97, "lower_mark_eV": -3.6, "upper_mark_eV": -2.5}, "Au 5d": {"electrons_per_atom": 9.8, "centre_eV": -5.14, "lower_mark_eV": -6.1, "upper_mark_eV": -4.0}}, "states_at_the_fermi_level_per_eV_per_atom": 0.26, "mean_states_per_eV_per_atom_in_ranges_from_the_fermi_level": {"−1.5 to 0 eV": 0.28, "−0.3 to 0 eV": 0.28, "0 to 0.3 eV": 0.27, "0 to 1.5 eV": 0.26}, "shares_at_the_fermi_level_percent": {"Au 5d": 7, "Cu 3d": 2, "the rest": 91}, "states_at_the_fermi_level_per_eV_per_atom_of_its_element": {"Cu 3d": 0.054, "Au 5d": 0.044}}, "structure": {"cell": {"a": 4.61, "b": 13.844, "c": 6.444}, "sites": [["Mg", "4k", 0, 0, 0.2507], ["Mg", "8n", 0, 0.3347, 0.2459], ["Cu", "2b", 0.5, 0, 0], ["Au", "2c", 0.5, 0, 0.5], ["Au", "4i", 0, 0.1608, 0], ["Au", "4j", 0, 0.1703, 0.5]], "relaxed_in": "r²SCAN", "starting_structure": "a calculated one from the Alexandria database"}, "ground_state": {"method": "r²SCAN", "program": "our DFT code", "energy_above_hull_meV_per_atom": 16, "magnetic_order": "none"}, "notes_on_the_results": {"notes": ["Within 1.5 eV of the Fermi level the density of states, per eV and atom and averaged over about 0.1 eV, is highest (0.30) at −1.00 eV. Within 1.5 eV of the Fermi level it is lowest (0.24) at +1.45 eV.", "The rest of the states lies in shells that aren't named, such as most elements' outer s, or in no orbital, as between the atoms. At the Fermi level it is so large that the named shells are a poor description. Most metals' empty p shells aren't projected on, so their neighbours' counts and shares take in part of that weight."]}, "run_times": {"this_property": ["Our DFT code, r²SCAN single point with density of states (12 atoms, 384 k-points, 2,250-point k-mesh for the density of states): 42 s on 16 vCPUs (AMD EPYC)."]}}